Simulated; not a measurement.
{"film": "amorphous ZrSiO₄", "guest": "Co", "method": "Plane-wave PAW DFT in our DFT code, at Γ, in fixed periodic cells with one added atom of the guest. Many starts were proposed by a learned potential, and r²SCAN found every structure here, with a cutoff of 330 eV, coarse grids and a held total spin. Energies are single points at those structures, with a free spin and the program's search for lower electronic states, in r²SCAN, r²SCAN+rVV10 and PBEsol at 570 eV, and in HSE06 and DD-PBE0 at 510 eV. (The cutoffs are smooth, and the program's warnings quote their upper ends, 10% higher.) Another method may prefer another site, spin or path than r²SCAN's. DD-PBE0 is PBE0 with 1/ε∞ of exact exchange, here 0.3. A full shell with a wide gap was tested for a magnetic state only in r²SCAN. There is no spin–orbit coupling, and no thermal or zero-point term. A cell's highest filled and lowest empty Kohn–Sham levels are given where they lie at the guest, shifted for its images, which can put them outside the gap.", "cells": "The film is modelled by 6 periodic cells, with no surface, which were chosen from 8 for a low energy, a wide gap and few dangling bonds. First the learned potential PET-MAD-S 1.6 quenched them from the melt at a median rate of about 70 K/ps, with springs to keep hot anions from pairing. r²SCAN, in an earlier build of our DFT code, then aged each by keeping whichever of over 100 local disturbances lowered it, and r²SCAN+rVV10 relaxed it to zero stress. This record uses 2 of them.", "check_against_measurements": "We found no measured energy of solution or charge level to check these against. Ten ions' bonds in silica, two silicate glasses and As₂Se₃ were a mean of 3.7% from those in X-ray absorption, and mostly too long, which missed our mark of 3%. The measured ions have compensating charges nearby, which these lack, and six are in a glass of another composition.", "known_errors": "Cells scatter by a median 0.14 eV, and in 10 trials another seed's first search moved the stablest energy by a mean of 0.15 eV (each about 6% of a typical one), and at worst by 0.65 eV. In cells four times as large, 9 energies at charge +1 moved by a mean of 0.02 eV (about 1%), 16 at +2 by 0.10 eV (2%), and 10 at higher charges by 0.25 eV (5%), and at worst by 0.53 eV. About a tenth of charged sites have a potential that is centred away from the guest, and can be further off. VASP's r²SCAN, at the same structures, differed from 21 energies of solution by a mean of 0.04 eV (1.5%). A search twice as hard found a site over 0.1 eV lower for 16 of 81 charges, and ended that much higher for 3. Real films have rarer and deeper sites, and other defects, than a few small cells do, and their density may differ.", "film_alone": {"atoms_in_a_cell": {"O": 72, "Si": 18, "Zr": 18}, "density_g_per_cm3": 3.84, "r²SCAN_permittivity_at_Γ_as_a_median_of_three_cells": {"static": 10.43, "optical": 3.29}, "gap_at_Γ_eV": {"r²SCAN": 4.34, "r²SCAN+rVV10": 4.32, "PBEsol": 3.81, "HSE06": 5.51, "DD-PBE0": 6.78}}, "definitions": "An energy of solution is that of moving one atom from its own crystal (ferromagnetic hcp Co, relaxed in each semilocal method on a dense mesh), or from the vacuum, to the lowest site found in a cell. Any electrons go to or from the middle of that method's gap. A real contact sets another Fermi level, and each eV higher adds the charge × 1 eV, so a negative energy needn't mean that the metal dissolves. A charge is the whole cell's, and needn't be the guest's oxidation state. Its images are corrected by Kumagai and Oba's scheme. Charges from −1 to +3 were tried. A learned potential relaxed over 100 starts in a cell, in its voids and its bonds, and at each charge r²SCAN relaxed the lowest few and some others. In cell 1 r²SCAN also started from low sites found there for Ta, Al and W. In cell 2 r²SCAN also started from low sites found there for Au, Ti and Mn. The guest replaces no atom, so a slow reaction with the film could end lower. A charge has values only if r²SCAN leaves no loose electron, hole or spin in the film in at least half of the cells, though the film's own bonds may take up or give a pair of electrons. A level under 0 or over the gap lies in a band. Two of the film's atoms count as bonded up to 0.33 Å over their covalent radii's sum, unless both are Si, Ge, B or P and they share two or more N, O or C neighbours. A bond is listed as broken or made only if their distance also changes by over 0.5 Å, and a metal's contacts with metals, Si or Ge aren't listed.", "stablest_charge_at_mid-gap": {"r²SCAN": "+2", "r²SCAN+rVV10": "+2", "PBEsol": "+2", "HSE06": "+2", "DD-PBE0": "+2"}, "references'_moments_μB": {"the_free_atom": 3.0, "an_atom_of_its_crystal": {"r²SCAN": 1.8, "r²SCAN+rVV10": 1.7, "PBEsol": 1.6}}, "mean_charge_levels_over_the_valence_edge_eV": {"r²SCAN": {"+3/+2": 0.82, "+2/+1": 2.74, "+1/0": 3.5, "0/−1": 3.99}, "r²SCAN+rVV10": {"+3/+2": 0.83, "+2/+1": 2.75, "+1/0": 3.48, "0/−1": 3.98}, "PBEsol": {"+3/+2": 0.82, "+2/+1": 2.13, "+1/0": 2.76, "0/−1": 3.48}, "HSE06": {"+3/+2": 1.27, "+2/+1": 3.82, "+1/0": 4.62, "0/−1": 5.02}, "DD-PBE0": {"+3/+2": 1.86, "+2/+1": 4.64, "+1/0": 5.44, "0/−1": 5.81}}, "methods_agree_on": {"the_stablest_charge": true, "the_sign_from_its_crystal": true, "the_sign_from_the_free_atom": true}, "by_charge": {"−1": {"mean_from_its_crystal_eV": {"r²SCAN": 3.86, "r²SCAN+rVV10": 3.79, "PBEsol": 3.88}, "mean_from_the_free_atom_eV": {"r²SCAN": -0.77, "r²SCAN+rVV10": -1.1, "PBEsol": -1.94, "HSE06": 0.77, "DD-PBE0": 1.14}, "r²SCAN_lowest_sites": {"cell 1": {"charge_correction_in_that_eV": 0.08, "film's_bonds_changed": "none", "neighbours_Å": "O 1.90, O 1.97, O 2.29, Zr 2.95", "guest's_Bader_charge_e": 0.6, "cell's_moment_μB": 2.0, "guest's_Hirshfeld_moment_μB": 1.87, "highest_filled_level": {"over_the_film's_valence_edge_eV": 3.88, "share_on_the_guest": 0.14}}, "cell 2": {"from_its_crystal_eV": 3.9, "charge_correction_in_that_eV": 0.15, "film's_bonds_changed": {"broken": {"Zr–O": 1}}, "neighbours_Å": "O 1.85, O 1.91, O 2.22, Zr 2.35, Zr 2.41", "guest's_Bader_charge_e": 0.09, "cell's_moment_μB": 0, "highest_filled_level": {"over_the_film's_valence_edge_eV": 3.36, "share_on_the_guest": 0.78}, "atoms_within_3.6_Å_of_the_guest_xyz": "O 1.75 -0.36 -0.51; O -1.58 0.11 1.07; O 0.54 1.97 -0.87; Zr -0.84 0.45 -2.15; Zr 1.02 -2.18 0.05; Si -1.85 -1.34 1.77; O -0.50 -2.31 1.75; O -2.68 1.17 -1.13; Zr 2.32 1.09 -1.82; Si 0.37 3.11 0.25; O 0.92 0.60 -3.05; O -1.19 3.03 0.75; O -1.27 -1.37 -2.87; O -0.51 -3.25 -1.02; O 1.17 2.88 1.67; Zr -2.94 1.76 0.89"}}}, "0": {"mean_from_its_crystal_eV": {"r²SCAN": 2.04, "r²SCAN+rVV10": 1.97, "PBEsol": 2.31}, "mean_from_the_free_atom_eV": {"r²SCAN": -2.59, "r²SCAN+rVV10": -2.92, "PBEsol": -3.51, "HSE06": -1.49, "DD-PBE0": -1.28}, "r²SCAN_lowest_sites": {"cell 1": {"film's_bonds_changed": "none", "neighbours_Å": "O 1.90, O 1.98, O 2.22, O 2.38", "guest's_Bader_charge_e": 0.66, "cell's_moment_μB": 1.0, "guest's_Hirshfeld_moment_μB": 1.76}, "cell 2": {"from_its_crystal_eV": 2.15, "film's_bonds_changed": {"broken": {"Zr–O": 1}}, "neighbours_Å": "O 1.87, O 1.88, O 2.08, Zr 2.49", "guest's_Bader_charge_e": 0.41, "cell's_moment_μB": 1.0, "guest's_Hirshfeld_moment_μB": 1.18, "highest_filled_level": {"over_the_film's_valence_edge_eV": 2.57, "share_on_the_guest": 0.79}}}}, "+1": {"mean_from_its_crystal_eV": {"r²SCAN": 0.7, "r²SCAN+rVV10": 0.65, "PBEsol": 1.45}, "mean_from_the_free_atom_eV": {"r²SCAN": -3.92, "r²SCAN+rVV10": -4.24, "PBEsol": -4.37, "HSE06": -3.36, "DD-PBE0": -3.32}, "r²SCAN_lowest_sites": {"cell 1": {"charge_correction_in_that_eV": 0.15, "film's_bonds_changed": "none", "neighbours_Å": "O 1.96, O 2.05, O 2.15, O 2.19, O 2.35", "guest's_Bader_charge_e": 0.9, "cell's_moment_μB": 2.0, "guest's_Hirshfeld_moment_μB": 1.95, "highest_filled_level": {"over_the_film's_valence_edge_eV": 2.69, "share_on_the_guest": 0.86}, "atoms_within_3.6_Å_of_the_guest_xyz": "O 0.73 1.39 1.18; O -0.10 -2.01 0.40; O -2.09 0.02 0.52; O 1.86 0.44 -1.07; O -0.25 -0.45 -2.30; Zr -1.24 1.74 1.73; Si 1.26 0.10 -2.54; Zr -1.63 -1.78 1.82; Zr 2.60 1.66 0.50; O -1.04 0.08 3.14; Si 0.51 -3.23 -0.44; Si -3.42 -0.31 -0.46; O -1.15 3.27 0.15; O 1.84 -2.77 -1.22"}, "cell 2": {"from_its_crystal_eV": 0.75, "charge_correction_in_that_eV": 0.15, "film's_bonds_changed": {"broken": {"Zr–O": 1}}, "neighbours_Å": "O 1.85, O 2.05, O 2.11, O 2.12", "guest's_Bader_charge_e": 0.91, "cell's_moment_μB": 2.0, "guest's_Hirshfeld_moment_μB": 1.97, "highest_filled_level": {"over_the_film's_valence_edge_eV": 2.4, "share_on_the_guest": 0.81}}}}, "+3": {"mean_from_its_crystal_eV": {"r²SCAN": 1.47, "r²SCAN+rVV10": 1.4, "PBEsol": 2.31}, "mean_from_the_free_atom_eV": {"r²SCAN": -3.15, "r²SCAN+rVV10": -3.49, "PBEsol": -3.51, "HSE06": -2.93, "DD-PBE0": -3.04}, "r²SCAN_lowest_sites": {"cell 1": {"charge_correction_in_that_eV": 0.93, "film's_bonds_changed": {"broken": {"Zr–O": 10}, "made": {"Zr–O": 9, "Si–O": 1}}, "guest's_Bader_charge_e": 1.72, "cell's_moment_μB": 4.0, "guest's_Hirshfeld_moment_μB": 3.04, "highest_filled_level": {"over_the_film's_valence_edge_eV": -0.17, "share_on_the_guest": 0.6}, "lowest_empty_level": {"over_the_film's_valence_edge_eV": 1.19, "share_on_the_guest": 0.75}}, "cell 2": {"from_its_crystal_eV": 2.36, "charge_correction_in_that_eV": 1.37, "film's_bonds_changed": {"made": {"Zr–O": 1}}, "neighbours_Å": "O 1.71, O 1.87, O 1.96, O 2.02", "guest's_Bader_charge_e": 1.63, "cell's_moment_μB": 4.0, "guest's_Hirshfeld_moment_μB": 2.98, "lowest_empty_level": {"over_the_film's_valence_edge_eV": 0.05, "share_on_the_guest": 0.71}}}}}, "doubts": ["Some of these results are doubtful; see the notes after them."], "notes_on_the_results": {"doubts": ["At charge −1 in cell 2, the state in DD-PBE0 has opposite spins on different atoms, but the structure was found without spin.", "At charge −1, the cells' sites rank quite differently in PBEsol, HSE06 and DD-PBE0 than in r²SCAN, so the mean there is probably too high, and its levels unsure.", "At charge 0 in cell 1, in r²SCAN, r²SCAN+rVV10, HSE06 and DD-PBE0, much of the spin lies in the film, away from the guest.", "At charge 0 in cell 1, the program questions the state or energy in PBEsol (changed_orbitals)."]}, "run_times": ["the guest's starting places, by geometry alone, 2 runs: 7 s each on 4 vCPUs (AMD EPYC).", "relaxations with a learned potential, and not DFT, 20 runs (109 atoms): 3 to 19 s each on one shared H100.", "relaxations at each charge, in r²SCAN at the searches' cutoff, in our DFT code, 2 runs (109 atoms): 346 to 384 s each on one H100.", "relaxations at each charge, in r²SCAN at the searches' cutoff, in our DFT code, 10 runs (109 atoms): 325 to 2,123 s each on 4 vCPUs (AMD EPYC).", "relaxations of the film with the guest taken out, in r²SCAN at the searches' cutoff, in our DFT code, 3 runs (108 atoms): 263 to 333 s each on 4 vCPUs (AMD EPYC 9755).", "single points in r²SCAN, with the search for lower states, in our DFT code (108 atoms): 72 s on 8 vCPUs (AMD EPYC 9755).", "single points in r²SCAN, then r²SCAN+rVV10, then PBEsol, with the search for lower states, in our DFT code, 12 runs (108 to 109 atoms): 109 to 560 s each on 8 vCPUs (AMD EPYC, AMD EPYC 9755).", "single points in HSE06, then DD-PBE0, with the search for lower states, in our DFT code, 2 runs (108 atoms): 16 to 18 s each on one H200.", "single points in HSE06, then DD-PBE0, with the search for lower states, in our DFT code, 10 runs (109 atoms): 36 to 55 s each on one H100.", "the free atom in r²SCAN, in our DFT code (1 atoms): 367 s on 8 vCPUs (AMD EPYC).", "the free atom in r²SCAN+rVV10, in our DFT code (1 atoms): 169 s on 8 vCPUs (AMD EPYC).", "the free atom in PBEsol, in our DFT code (1 atoms): 37 s on 8 vCPUs (AMD EPYC).", "the free atom in HSE06, in our DFT code (1 atoms): 197 s on 8 vCPUs (AMD EPYC).", "the free atom in DD-PBE0, in our DFT code (1 atoms): 132 s on 8 vCPUs (AMD EPYC).", "the guest's own crystal, relaxed in r²SCAN, in our DFT code (2 atoms): 24 s on 8 vCPUs (AMD EPYC).", "the guest's own crystal, relaxed in r²SCAN+rVV10, in our DFT code (2 atoms): 17 s on 8 vCPUs (AMD EPYC).", "the guest's own crystal, relaxed in PBEsol, in our DFT code (2 atoms): 10 s on 8 vCPUs (AMD EPYC)."]}